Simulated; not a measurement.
{"material": "amorphous Sb₃₈Ge₂₉Se₃₃", "family": "infrared chalcogenide glasses", "design": {"base": "Se", "second": "Ge", "second_percent": 29, "third": "Sb", "third_percent": 38, "fourth": null, "fourth_percent": 0}, "nominal_atomic_percent": {"Ge": 29.0, "Sb": 38.0, "Se": 33.0}, "method": "One cell of this glass, which learned potentials quenched from the melt and DFT then relaxed. One cell's values scatter about the glass's. The melts were cooled under a load, which was chosen to bring six trial glasses near their measured densities. So fast a quench leaves more disorder than a real glass has, and the composition may really crystallise or unmix. VASP then calculated the cells in r²SCAN+rVV10 at one k-point, without spin. A learned potential proposes how the ions follow a strain or a field, and directions in which it slides are pinned. That can leave one cell's modulus a fifth too high. The moduli are Voigt's averages, an upper bound. Neighbours are counted within 0.4 Å of the sum of their covalent radii but not across four-membered rings, and their means are over the atoms. The mean bond length averages each kind of bond's median. The formation energy is from the elements' crystals and molecules, with no correction. The electrons' responses are plain r²SCAN's. The spectrum is of independent electrons on a finer mesh, with the empty bands raised by HSE06's shift. Tauc's line is fitted where α is 100,000 to 400,000 per cm. The index is at 1550 nm, from that spectrum alone. The index leaves out the defects' absorption, below the Tauc gap or under 0.25 eV in r²SCAN. A nearly gapless cell's index can be a fifth from the others'.", "check_against_measurements": {"summary": "Against measurements on chalcogenide films and glasses, this method's mean error, and its root-mean-square error in a change, were: density 3% low and 4% (32 cases, and 1 with no value); Young's modulus 14% low and 20% (32 cases); index 7% high and 11% (18 cases); dielectric constant κ 4% high and 24% (8 cases, and 2 with no value); Tauc gap 22% low and 29% (27 cases). Over amorphous materials of all sorts, they were 1% high and 2% for 50 bond lengths, and 1% high and 13% for 53 coordination numbers. Between like materials the Tauc gap did no better than predicting no change. There were too few cases to judge dielectric constant κ. No formation energy or thermal conductivity was compared.", "properties": {"density": {"bar": "met", "least_change_taken_as_resolved": "10%"}, "Young's modulus": {"bar": "missed, with an error in a change of 20%, against a bar of 13% and 44% for predicting no change", "least_change_taken_as_resolved": "22%"}, "refractive index": {"bar": "missed, with an error in a change of 11%, against a bar of 3.5% and 22% for predicting no change", "least_change_taken_as_resolved": "13%"}, "mean bond length": {"bar": "missed, with an error in a change of 2.7% among films, against a bar of 2% and 22% for predicting no change", "least_change_taken_as_resolved": "4%"}, "mean coordination number": {"bar": "missed, with an error in a change of 13% (15% among films), against a bar of 10% and 69% for predicting no change", "least_change_taken_as_resolved": "17%"}}, "failed": {"Tauc gap, between like materials": "an error in a change of 29%, against a bar of 9% and 24% for predicting no change"}}, "atoms_in_the_cell": {"Ge": 29, "Sb": 38, "Se": 33}, "density_g_per_cm3": 5.368, "youngs_modulus_gpa": 32.42, "mean_coordination": 3.04, "mean_bond_length_angstrom": 2.641, "formation_energy_ev_per_atom": -0.019, "refractive_index": 4.683, "tauc_gap_ev": 0.465, "bulk_modulus_gpa": 22.285, "shear_modulus_gpa": 12.89, "electronic_dielectric_constant": 19.571, "hse06_gap_between_levels_at_gamma_ev": 0.613, "failures": [], "structure_from_the_learned_potential": {"cubic_cell_side_angstrom": 14.122, "positions_angstrom": {"Ge": [[6.851, 1.068, 11.986], [9.831, 9.383, 10.302], [8.68, 11.137, 6.768], [12.413, 3.809, 8.035], [3.495, 7.999, 0.344], [4.027, 4.187, 5.899], [11.731, 5.371, 4.848], [5.973, 8.75, 4.487], [1.832, 12.844, 6.342], [3.578, 0.229, 7.209], [2.243, 8.217, 2.631], [10.127, 8.503, 2.025], [9.613, 8.856, 6.538], [6.559, 14.122, 1.501], [6.762, 6.875, 10.759], [6.945, 8.9, 0.092], [10.45, 2.734, 0.112], [2.406, 3.298, 9.084], [9.036, 13.956, 11.888], [10.614, 12.453, 6.201], [8.605, 5.84, 9.412], [11.988, 12.411, 9.899], [2.37, 9.583, 4.681], [13.413, 12.466, 3.566], [3.12, 8.398, 11.695], [9.699, 6.11, 1.52], [11.213, 1.687, 3.859], [6.623, 12.398, 13.843], [11.262, 11.331, 4.108]], "Sb": [[0.171, 0.906, 12.713], [3.215, 0.871, 9.774], [10.707, 7.418, 8.644], [0.324, 6.344, 10.012], [1.012, 10.93, 8.039], [11.848, 3.101, 10.544], [0.317, 13.547, 10.205], [5.728, 2.333, 9.978], [12.952, 1.252, 7.607], [13.367, 7.918, 14.115], [2.989, 0.53, 13.994], [7.401, 4.047, 4.241], [3.812, 3.248, 2.566], [9.838, 12.252, 2.038], [10.384, 1.003, 6.339], [13.987, 5.775, 7.192], [12.859, 3.94, 14.097], [8.005, 13.792, 3.723], [7.608, 4.545, 7.18], [3.943, 10.239, 8.274], [5.514, 12.634, 7.691], [6.806, 2.371, 0.185], [4.118, 3.231, 13.815], [1.254, 12.429, 1.701], [5.012, 5.612, 3.81], [1.7, 11.781, 12.185], [9.001, 3.338, 10.337], [1.51, 3.475, 6.582], [4.244, 4.945, 10.156], [8.733, 7.941, 12.3], [5.141, 1.742, 5.623], [7.233, 1.69, 7.657], [11.588, 5.579, 12.052], [8.007, 11.107, 9.346], [6.56, 11.568, 5.202], [8.96, 4.556, 12.948], [1.341, 4.601, 2.052], [6.437, 8.758, 8.804]], "Se": [[10.8, 0.546, 13.306], [1.458, 6.35, 3.948], [11.341, 9.675, 0.369], [5.319, 13.374, 12.106], [0.857, 3.891, 10.815], [12.895, 3.326, 3.956], [7.423, 7.77, 6.354], [5.117, 5.467, 7.685], [2.978, 11.887, 4.454], [9.462, 2.387, 2.327], [9.275, 5.888, 3.953], [0.827, 9.366, 11.757], [0.226, 9.32, 1.943], [4.368, 13.843, 2.132], [13.709, 12.592, 13.676], [8.119, 9.794, 2.156], [4.326, 10.422, 10.908], [5.214, 10.559, 0.253], [2.691, 7.257, 9.391], [12.1, 11.341, 7.73], [4.015, 8.48, 5.979], [0.063, 14.059, 5.251], [10.0, 13.809, 9.682], [11.636, 10.56, 11.343], [5.713, 6.91, 0.645], [8.644, 11.739, 12.753], [0.428, 9.393, 6.034], [12.009, 14.071, 2.359], [1.91, 6.085, 14.074], [12.238, 5.939, 1.669], [11.084, 8.909, 4.398], [1.219, 0.971, 1.787], [10.468, 4.177, 6.67]]}}, "structure_relaxed_by_dft": {"cubic_cell_side_angstrom": 14.242, "positions_angstrom": {"Ge": [[6.968, 1.133, 12.08], [9.964, 9.349, 10.227], [8.793, 11.196, 6.814], [12.454, 3.95, 8.145], [3.479, 8.124, 0.44], [3.966, 4.214, 5.87], [11.918, 5.233, 4.855], [5.96, 9.081, 4.249], [1.871, 12.984, 6.286], [3.635, 0.212, 7.215], [2.229, 8.278, 2.731], [10.203, 8.553, 2.17], [9.569, 8.887, 6.337], [6.674, 0.047, 1.526], [6.616, 7.165, 10.673], [6.974, 9.11, 0.121], [10.507, 2.744, 0.144], [2.468, 3.339, 9.118], [9.098, 14.028, 12.039], [10.795, 12.532, 6.33], [8.703, 6.175, 9.647], [12.025, 12.481, 10.067], [2.424, 9.659, 4.772], [13.557, 12.534, 3.594], [3.174, 8.552, 11.867], [9.852, 6.158, 1.517], [11.387, 1.584, 3.923], [6.605, 12.535, 14.005], [11.433, 11.406, 4.223]], "Sb": [[0.118, 0.822, 12.961], [3.251, 0.883, 9.791], [10.759, 7.522, 8.445], [0.336, 6.325, 10.08], [1.138, 11.115, 8.081], [11.857, 3.231, 10.586], [0.272, 13.637, 10.419], [5.821, 2.337, 9.974], [13.178, 1.41, 7.861], [13.477, 7.98, 0.045], [3.079, 0.518, 0.002], [7.37, 3.976, 4.17], [3.862, 3.4, 2.595], [9.898, 12.266, 2.185], [10.677, 1.013, 6.493], [14.193, 5.811, 7.218], [12.973, 3.88, 0.05], [8.08, 13.926, 3.802], [7.632, 4.643, 7.097], [4.006, 10.37, 8.43], [5.581, 12.744, 7.748], [6.869, 2.445, 0.201], [4.157, 3.268, 13.969], [1.239, 12.43, 1.72], [5.081, 5.727, 3.769], [1.687, 11.858, 12.362], [9.008, 3.581, 10.3], [1.437, 3.403, 6.635], [4.372, 5.024, 10.196], [8.84, 7.775, 12.099], [5.111, 1.752, 5.598], [7.224, 1.764, 7.546], [11.715, 5.592, 12.303], [8.004, 10.957, 9.37], [6.671, 11.707, 5.236], [9.045, 4.659, 13.034], [1.319, 4.693, 2.152], [6.463, 8.695, 8.491]], "Se": [[10.986, 0.683, 13.195], [1.426, 6.411, 4.087], [11.371, 9.683, 0.459], [5.395, 13.575, 12.223], [0.882, 3.888, 10.854], [13.102, 3.211, 4.011], [7.581, 7.756, 5.62], [5.11, 5.527, 7.639], [2.998, 11.962, 4.414], [9.593, 2.234, 2.361], [9.538, 5.645, 3.911], [0.801, 9.422, 11.966], [0.16, 9.36, 2.067], [4.494, 14.171, 2.285], [13.724, 12.651, 13.888], [8.249, 9.917, 2.42], [4.059, 10.774, 11.091], [5.194, 10.8, 0.533], [2.739, 7.264, 9.593], [12.211, 11.365, 7.913], [4.15, 8.699, 6.06], [0.013, 14.093, 5.296], [9.922, 13.724, 9.797], [11.653, 10.572, 11.433], [5.683, 7.065, 0.751], [8.646, 11.822, 12.96], [0.476, 9.532, 6.138], [12.117, 14.11, 2.374], [1.837, 6.216, 0.055], [12.359, 5.963, 1.71], [11.343, 8.977, 4.476], [1.25, 0.84, 1.886], [10.558, 4.12, 6.667]]}}, "run_times": ["melt and quench on a learned NEP in LAMMPS, and an anneal on PET-MAD-S 1.6, 6 runs (100 atoms): 700 to 1,375 s each on 4 vCPUs (AMD EPYC, Intel Xeon).", "r²SCAN+rVV10 relaxation in VASP, 6 runs (100 atoms): 312 to 4,293 s each on 16 vCPUs (AMD EPYC, Intel Xeon).", "r²SCAN response to a field in VASP, with no result, 3 runs: 163 to 4,804 s each on 16 vCPUs (AMD EPYC, Intel Xeon).", "r²SCAN+rVV10 elastic constants in VASP, 6 runs (100 atoms): 605 to 939 s each on 16 vCPUs (AMD EPYC, Intel Xeon).", "HSE06 levels in VASP, 4 runs (100 atoms): 120 to 176 s each on 16 vCPUs (Intel Xeon).", "r²SCAN optical spectrum in VASP, 4 runs (100 atoms): 333 to 541 s each on 16 vCPUs (AMD EPYC, Intel Xeon).", "r²SCAN response to a field in VASP (100 atoms): 1,903 s on 16 vCPUs (AMD EPYC).", "r²SCAN+rVV10 force constants in VASP (100 atoms): 486 s on 16 vCPUs (Intel Xeon)."]}